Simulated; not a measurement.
{"step": "Hf(N(CH3)2)(Cp)* → Hf(Cp)* + N(CH3)2*", "abbreviations": {"Cp": "cyclopentadienyl, C5H5"}, "face": "HfSi(210)", "about": "Part of a network of reactions for the thermal atomic layer deposition of HfSi on itself. The slab was cut from the crystal at rev-vdW-DF2's lattice (a = 6.878, b = 3.778, c = 5.234 Å), and is 6.0 Å thick, with its lowest 42% of atoms held and Si outermost. In rev-vdW-DF2 it had the lowest surface energy of 39 endings of 9 low-index faces that aren't polar, each in its smallest cell, at chemical potentials midway between those of the film's equilibria with its two neighbouring solids. In rev-vdW-DF2's tests of this slab with Cl, CO and an adatom, a finer k-mesh than the energies' moved an energy of adsorption by up to 0.004 eV (0.2%), a wider cell (where the site was the same) by 0.009 eV (0.5%), and more held layers by 0.07 eV (4.1%), where the percentages are of those energies' mean size.", "method": "Plane-wave PAW DFT in our DFT code. rev-vdW-DF2 made the structures and vibrations, from starts that learned potentials proposed, and r²SCAN+rVV10, optB88-vdW and RPBE are single points on those structures. optB88-vdW is close kin to rev-vdW-DF2, so their agreement shows little, and RPBE has no dispersion, so it binds large fragments too weakly. A star marks what is adsorbed. Each fragment is alone in its cell on a clean face, where a film that grows is crowded and rough. Energies are electronic, with no zero-point energy unless they say so. The slab is Hf24Si24, with its lowest 20 atoms held, in a cell of 1.07 nm² by 25 Å, with a dipole correction. Its k-mesh is 2×2 shifted for structures and 3×3 for energies, which are extrapolated from a Gaussian smearing of 0.2 eV. Each energy had a search for lower electronic states. rev-vdW-DF2's also tested for a magnet, and the other methods have spin only where it found one. Wavenumbers are with the slab held still, so by the reduced mass the stretch of a bond to one of its atoms is too low, by up to about half where that atom is much the lighter. Reactants and products are each at their lowest found, and apart, from runs that aren't among those timed here. Atoms count as bonded within 1.22 times the sum of their covalent radii plus 0.1 Å, and hollows of different stacking aren't told apart.", "search": "The learned potential PET-MAD began 18 scans and 40 guesses with the bonds half made, and refined the lowest, which it also tried at 24 other places. Another learned potential climbed from 32 copies of the lowest tops. DFT tried 3 of the lowest paths, and a lower one may exist. Moves between sites and conformers are taken to be faster than the step. One calculator jumped between all these structures, which is the likely cause of any warning on its trajectory's energy.", "known_errors": ["Against 15 barriers of small molecules on Ru, Rh, Ir and NiAl, derived from measurements (three are those of functionals that match molecular beams, one of them RPBE), the mean absolute error was 0.41 eV (46% of the mean size) in rev-vdW-DF2, 0.50 (55%) in r²SCAN+rVV10, 0.35 (39%) in optB88-vdW and 0.16 (18%) in RPBE. On average rev-vdW-DF2 put the 7 from the gas 0.56 eV (77%) too low, the 5 splittings on the surface 0.29 eV (31%) too low and the 3 recombinations 0.28 eV (22%) too high. In rev-vdW-DF2, 29 differences between them of over 0.2 eV (0.87 on average) were 58% off, and 86% had the right sign. So rev-vdW-DF2 missed our pass mark (0.2 eV and 25%, with differences under 50% off and 85% right in sign). RPBE met it. Trends between faces are barely tested. No measured case had a halogen, a precursor or a large ligand, or was on Mo or a silicide.", "In all 26 whole reactions that were checked against tabulated enthalpies (of metal halides, carbonyls and RuO₄), all four methods put the way from the gaseous precursor to the film too far uphill, by a mean 1.6 to 1.9 eV a molecule (47% to 57% of the mean size). Their spread doesn't show this error, and how it's shared among the steps is unknown.", "A random 162 steps were searched again on PET-MAD alone, about three times as hard and from another seed. In rev-vdW-DF2 its top was over 0.1 eV lower (about 14% of a typical barrier) in 24, and that much higher in 11. Only 10 of the lower ones were converged saddles that lead to the products, and those were at most 0.5 eV lower.", "As a test of the program alone, VASP made r²SCAN+rVV10 single points on the same structures for 1099 steps of smaller fragments without spin. Its barriers differed from our DFT code's by a mean 0.004 eV (0.6% of their mean size), and by at most 0.03."], "outcome": "The top is a saddle that was converged on DFT's forces, with a negative curvature along its mode. DFT relaxations from its two sides gave the structures before and after it. Those could stop at 0.05 eV/Å, so either may be a shelf and no true minimum.", "top_above_the_reactants_eV": {"rev-vdW-DF2": 1.66, "r²SCAN+rVV10": 1.72, "optB88-vdW": 1.61, "RPBE": 1.42, "range": "0.30 eV, 19% of their mean size (0.11 eV without RPBE)"}, "reaction_energy_eV": {"rev-vdW-DF2": 1.02, "r²SCAN+rVV10": 1.18, "optB88-vdW": 1.02, "RPBE": 0.74, "range": "0.44 eV, 44% of their mean size (0.16 eV without RPBE)", "signs": "agree"}, "rates": {"about": "By transition-state theory, at kT/h over the highest in free energy of the top and the two sides, with no tunnelling, diffusion or count of equivalent paths. Where two fragments meet, a constant is per site, and is to be multiplied by both coverages. The adsorbate's atoms vibrate harmonically on a rigid slab, with imaginary modes and those under 50 cm⁻¹ raised to that, which understates the entropy of what is loosely bound.", "°C": [200, 300, 400], "forward": {"rev-vdW-DF2_zero_point_change_to_the_top_eV": -0.04, "rev-vdW-DF2_prefactor_over_the_top_at_300_°C_per_s": "1.7e+13", "log10_rate_constant_per_s": {"rev-vdW-DF2": [-4.0, -1.0, 1.2], "r²SCAN+rVV10": [-4.7, -1.5, 0.7], "optB88-vdW": [-3.4, -0.5, 1.6], "RPBE": [-1.5, 1.1, 3.0], "range": [3.2, 2.6, 2.3], "range_without_RPBE": [1.3, 1.0, 0.9]}}, "backward": {"rev-vdW-DF2_zero_point_change_to_the_top_eV": -0.02, "rev-vdW-DF2_prefactor_over_the_top_at_300_°C_per_s": "1.0e+12", "log10_rate_constant_per_s": {"rev-vdW-DF2": [5.4, 6.5, 7.3], "r²SCAN+rVV10": [6.4, 7.4, 8.1], "optB88-vdW": [5.9, 7.0, 7.7], "RPBE": [4.9, 6.1, 7.0], "range": [1.5, 1.3, 1.1], "range_without_RPBE": [1.0, 0.9, 0.8]}}}, "in_rev-vdW-DF2": {"apart": {"Hf(N(CH3)2)(Cp)*": "Hf to 4 Hf and 2 Si; N to 1 Hf", "Hf(Cp)*": "Hf to 4 Hf and 2 Si; C to 1 Hf", "N(CH3)2*": "N to 1 Hf"}, "along_the_path": {"before": {"eV_against_the_top_on_the_structures_mesh": -0.98, "parting_Hf1–N6_Å": 2.17, "bonded": "Hf to 2 Hf and 1 Si; N to 1 Hf"}, "top": {"eV_against_the_top_on_the_structures_mesh": 0.0, "parting_Hf1–N6_Å": 3.34, "bonded": "Hf to 2 Hf and 2 Si; N to 1 Hf; C to 1 Hf"}, "after": {"eV_against_the_top_on_the_structures_mesh": -0.77, "parting_Hf1–N6_Å": 4.9, "bonded": "Hf to 4 Hf and 2 Si; N to 1 Hf; C to 1 Hf"}}, "at_the_top": {"bonds_to_the_slab_Å": {"Hf1–Si(s)": [2.6, 2.72], "Hf1–Hf(s)": [2.98, 3.42], "N6–Hf(s)": [2.13], "C17–Hf(s)": [2.87]}, "own_bonds_Å": {"C2–N6": 1.46, "N6–C7": 1.46, "Hf1–C11": 2.49, "Hf1–C13": 2.47, "C11–C13": 1.43, "Hf1–C15": 2.48, "C13–C15": 1.42, "Hf1–C17": 2.48, "C15–C17": 1.44, "Hf1–C19": 2.52, "C11–C19": 1.41, "C17–C19": 1.43}, "bader_charge_e": 0.06, "bader_charges_e": {"Hf1": 1.28, "C2": 0.33, "N6": -1.16, "C7": 0.32, "C11": -0.17, "C13": -0.17, "C15": -0.15, "C17": -0.26, "C19": -0.14}, "work_function_eV": {"clean": 4.4, "with_it": 3.54}, "d_band_centre_of_the_bonded_atoms_when_clean_eV": 1.4, "moment_of_the_cell_μB": 0.62, "largest_move_of_a_slab_atom_Å": 0.39, "wavenumbers_cm-1": "75i 51 62 67 69 82 97 112 119 164 180 235 248 265 268 281 291 478 581 585 762 775 808 818 828 864 909 919 956 993 1030 1032 1047 1062 1099 1104 1115 1206 1222 1325 1350 1380 1398 1400 1407 1414 1426 1432 1447 2839 2846 2870 2880 2893 2972 2998 3118 3130 3141 3143", "structure_Å": "Hf1 0.00 0.00 1.57; C2 -3.27 -1.90 2.81; H3 -2.89 -1.45 3.75; H4 -4.02 -2.66 3.10; H5 -3.78 -1.12 2.23; N6 -2.18 -2.49 2.04; C7 -1.42 -3.43 2.87; H8 -0.58 -3.86 2.31; H9 -1.02 -2.93 3.77; H10 -2.06 -4.27 3.21; C11 0.96 0.52 3.80; H12 1.56 -0.23 4.30; C13 -0.47 0.66 3.91; H14 -1.13 0.04 4.50; C15 -0.86 1.76 3.10; H16 -1.87 2.13 2.96; C17 0.32 2.29 2.47; H18 0.38 3.28 1.99; C19 1.44 1.54 2.95; H20 2.48 1.72 2.68; Si(s) 1.08 0.27 -0.92; Hf(s) -1.65 0.33 -0.90; Hf(s) 0.45 2.79 -0.35; Si(s) 0.22 -1.94 -0.15; Hf(s) -2.29 -2.87 -0.05"}}, "run_times": ["a search for a fragment's poses with the learned potential PET-MAD (68 atoms): 562 s on 16 vCPUs (AMD EPYC).", "a search for a step's saddles with the learned potential PET-MAD (68 atoms): 662 s on 16 vCPUs (AMD EPYC).", "rev-vdW-DF2 search for a saddle and its ends in our DFT code, with the learned potential PET-MAD choosing the steps, 2 runs (68 atoms): 248 to 4,028 s each on 16 vCPUs (Intel Xeon).", "rev-vdW-DF2 relaxation of a slab in our DFT code (48 atoms): 69 s on 16 vCPUs (Intel Xeon).", "rev-vdW-DF2 single point on a slab in our DFT code, with a search for lower electronic states, 3 runs (48 to 68 atoms): 46 to 742 s each on 16 vCPUs (AMD EPYC).", "r²SCAN+rVV10 single point on a slab in our DFT code, with a search for lower electronic states, 2 runs (48 to 68 atoms): 94 to 274 s each on 16 vCPUs (AMD EPYC).", "optB88-vdW single point on a slab in our DFT code, with a search for lower electronic states, 2 runs (48 to 68 atoms): 55 to 1,009 s each on 16 vCPUs (Intel Xeon).", "RPBE single point on a slab in our DFT code, with a search for lower electronic states, 2 runs (48 to 68 atoms): 33 to 394 s each on 16 vCPUs (AMD EPYC, Intel Xeon).", "searches for saddles and their ends with a learned potential, and not DFT (68 atoms): 21 s on one shared H100.", "rev-vdW-DF2 force constants of an adsorbate by finite differences in our DFT code, 4 runs (68 atoms): 652 to 1,122 s each on 16 vCPUs (AMD EPYC, Intel Xeon)."]}